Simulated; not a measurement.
{"formula": "Fe3NiP8", "space_group": "P2/m", "property": "magnetic ground state among collinear orders", "method": {"name": "r²SCAN", "program": "dft", "known_error": "On metals of V to Ni other than oxides and halides in our tests, it told rightly whether a magnet has a net moment or is an antiferromagnet in 82 of 96, made strong magnets' net moments 14% too large on average, and gave moments to 13 of 22 that have no magnetic order."}, "notes": ["The moments are spins alone, and a site's is that within a sphere whose radius is about 0.4 of its atom's shortest bond.", "A label such as Fe2 counts that element's sites, in the structure's order.", "r²SCAN puts the magnetic metals Cr, Fe and Co too low in energy beside many of their compounds, so one that has been made can seem unstable, most of all where that element is among its competing phases.", "r²SCAN can give a metal moments that are too large, or that the real one lacks, and can choose the wrong order."], "caution": "Some of these results are doubtful; see the notes after them.", "values": {"magnetic_order": "antiferromagnetic", "kind_of_order_is_decided_in_this_method": false, "net_moment_μB_per_formula_unit": 0.0, "site_moments_μB": {"Fe2": [0.6, -0.6]}, "list_of_orders": [{"order": "the ground state's order (spins opposed in none of the Fe2–Fe2 pairs at 4.89 Å, all at 5.59 Å, none at 5.62 Å and 1/5 at 5.64 Å)", "energy_meV_per_magnetic_atom": -3.4}, {"order": "spins opposed in none of the Fe2–Fe2 pairs at 4.89 Å, all at 5.59 Å, none at 5.62 Å and none at 5.64 Å", "energy_meV_per_magnetic_atom": -0.1}, {"order": "parallel spins", "energy_meV_per_magnetic_atom": 0}, {"order": "spins opposed in all of the Fe1–Fe1 pairs at 2.81 Å, none of the Fe2–Fe2 pairs at 4.89 Å, all at 5.59 Å, none at 5.62 Å and all at 5.64 Å", "energy_meV_per_magnetic_atom": 59}]}, "structure": {"cell": {"a": 4.891, "b": 2.81, "c": 11.228, "beta": 89.96}, "sites": [["Fe", "1a", 0, 0, 0], ["Fe", "2n", 0.5, 0.5, 0.7488], ["Ni", "1c", 0, 0, 0.5], ["P", "2m", 0.1743, 0, 0.6894], ["P", "2m", 0.1767, 0, 0.1842], ["P", "2n", 0.327, 0.5, 0.9346], ["P", "2n", 0.3323, 0.5, 0.4331]], "relaxed_in": "r²SCAN", "starting_structure": "a guess, made by putting other elements into another crystal's structure, and relaxing or resizing it with learned potentials"}, "ground_state": {"method": "r²SCAN", "program": "dft", "energy_above_hull_meV_per_atom": 16}, "notes_on_the_results": {"notes": ["By their coarse meshes of k-points, the list's energies can be several meV off.", "The magnetic order is undecided, since the lowest states are too close to rank with confidence. One of them has a net moment of 0.9 μB per formula unit, and the values are for another. Spins are parallel out to 4.89 Å, and opposed in all of the Fe2–Fe2 pairs at 5.59 Å and in none at 5.62 Å. The spins form alternating (001) layers, 5.6 Å apart.", "This is the lowest state found from 23 collinear starts. The list's distances and energies, per magnetic atom, are from rougher runs with fewer k-points, on the structure relaxed from parallel spins. With the full k-points, and relaxed only where that promised a gain, this state lies 0.8 meV per magnetic atom below parallel spins. The list leaves out further states, from +3.2 up. The atoms that count as magnetic here are 2/3 of the Fe."]}}